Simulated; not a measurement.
{"material": "amorphous SiO₂/largely crystalline HfO₂ with an oxide layer of 75% B and 25% Ag", "family": "dipole layers between amorphous silica and largely crystalline hafnia", "design": {"dopant": "Ag", "codopant": "B", "share": 75}, "added_cations_1e14_per_cm2": {"Ag": 1.81, "B": 5.44}, "method": "Learned potentials made this structure. NEP89 quenched the two films, and PET-MAD relaxed them, and then, with every mass set to 25 u, melted the middle of the stack at 5000 K, held it at 3200 K for 4.5 ps, cooled it to 1400 K in 9 ps and then to 100 K, and relaxed it. r²SCAN at 500 eV (PAW, Γ point, dipole correction) then relaxed it for up to 12 steps, towards 0.12 eV/Å. Atoms tagged 0 stayed where the potentials put them, and those tagged 2 moved as one body. The undoped stacks' and crystalline oxides' values were calculated beforehand in the DFT code, with the same PAW files. A threshold shift is the vacuum step of a blank, which is the same stack with a layer of HfO₂, less this stack's.", "check_against_measurements": "This method missed its check: for six elements, differences between mean shifts were 0.32 V off, where 0.25 was allowed and predicting no change gives 0.44. That supports a large change's direction, and not its size. The other quantities are unchecked. No measured shift was compared for Ag. No measured shift was compared for B.", "limits": "There is no silicon channel, gate metal or fixed charge, and the layer was put at the interface by hand. The potentials have no explicit long-range electrostatics. PET-MAD's energies favour large dipoles more than r²SCAN's do, so it probably exaggerates differences between layers. The slab's free faces can set its gap. The melt's height is fixed by an assumed volume for each oxide, which the added thickness mostly repeats.", "note": "This is one small glass. Its step scatters from glass to glass by 0.6 to 1.2 V, depending on the layer, so only the mean of many is a prediction. A state's shares are as the DFT code divides it among the atoms, and another division would give other shares.", "zero_of_the_shifts": "The blank only adds HfO₂ to HfO₂, which should shift nothing, yet its vacuum step lies 0.26 ± 0.05 V from that of the stack with no layer, for an unknown cause. So the zero of these shifts is unsure by about that much, and those from the blank were mostly more negative than the measured ones.", "threshold_shift_of_all_cells_V": {"mean": -0.613, "standard_error": 0.095, "cells": 127, "mean_from_the_stack_with_no_layer": -0.352}, "r2SCAN": {"vacuum_step_hafnia_less_silica_eV": -0.666, "slab_gap_eV": 3.28, "highest_filled_state_shares": {"Si": 0.0, "O": 0.45, "Hf": 0.03, "B": 0.01, "Ag": 0.5}, "lowest_empty_state_shares": {"Si": 0.12, "O": 0.51, "Hf": 0.01, "B": 0.0, "Ag": 0.36}, "threshold_shift_V": -0.575, "largest_force_left_eV_per_angstrom": 0.087, "dopants": {"Ag": {"effective_coordination_number": 2.92, "oxygen_bond_angstrom": 2.29, "share_of_its_oxygens_on_Si": 0.5, "share_of_its_oxygens_on_Hf": 0.83}, "B": {"effective_coordination_number": 2.99, "oxygen_bond_angstrom": 1.366, "share_of_its_oxygens_on_Si": 0.59, "share_of_its_oxygens_on_Hf": 0.35}}, "Si_O_Si_bridges": 40, "oxygens_on_one_Si": 16, "O_O_bonds": 0}, "structure_from_the_learned_potentials": {"cell_angstrom": [10.5, 10.5, 29.0], "elements": "Si Si O O O O Si Si O Si Si Si O O Si O O O O O Si Si Si O Si Si O O Si Si O Si O O O O O Si Si O O O O O O O O O O O Si O Si O O O Si O O O Si O O O O O O O O Si Si O O O O O Hf Hf Hf O O O Hf O O O O O Hf O Hf O Hf O O O O Hf O O Hf O Hf Hf Hf O O Hf Hf O Hf O O O O O Hf O O O O O Hf Hf Hf O Hf O Hf O O O O O O Hf O O O O O Hf O Hf O B O B Ag O O B O Ag B B O O O B O O", "tags": "111011101000100000101010100111110001000011100110010010100101111001100101112111111212122221212121122212221112112222121112212121122211112222221121111111111111111111", "positions_angstrom": [[1.628, 0.971, 11.907], [7.927, 1.192, 9.438], [2.434, 5.832, 9.79], [2.651, 1.291, 7.435], [6.665, 0.629, 14.532], [9.044, 7.688, 12.688], [6.008, 9.706, 14.156], [8.625, 1.405, 6.325], [4.521, 9.973, 13.61], [2.862, 2.906, 7.365], [1.826, 6.92, 8.718], [10.411, 3.842, 6.276], [2.181, 4.746, 15.45], [6.499, 3.457, 7.599], [7.624, 4.631, 7.643], [4.256, 3.054, 6.444], [7.015, 5.874, 6.819], [8.949, 10.359, 5.903], [6.838, 9.078, 12.914], [7.37, 8.236, 5.777], [9.262, 1.051, 12.377], [3.783, 0.12, 7.472], [3.585, 4.642, 9.986], [3.461, 9.398, 6.441], [7.553, 7.87, 12.096], [7.291, 8.768, 8.983], [8.755, 1.414, 7.969], [6.673, 6.552, 12.45], [7.055, 5.041, 12.872], [6.789, 4.053, 10.123], [8.257, 1.944, 13.306], [3.256, 9.286, 12.913], [2.096, 7.242, 5.572], [6.136, 8.044, 8.093], [7.091, 1.838, 5.839], [2.019, 10.355, 13.023], [9.135, 4.276, 7.188], [0.604, 6.722, 6.059], [6.324, 7.329, 6.63], [3.176, 3.6, 8.824], [10.043, 4.456, 15.301], [9.505, 10.199, 13.213], [6.946, 2.441, 9.819], [7.843, 4.937, 9.206], [9.776, 2.42, 5.694], [7.521, 8.11, 10.457], [1.578, 8.32, 9.542], [1.421, 3.504, 6.859], [3.222, 7.095, 7.895], [7.467, 4.226, 11.558], [3.409, 7.758, 6.417], [8.639, 8.682, 8.024], [3.57, 4.696, 16.313], [4.869, 7.239, 5.908], [3.509, 9.023, 11.315], [10.0, 7.893, 5.794], [8.78, 8.806, 6.376], [1.6, 0.163, 10.475], [7.026, 10.352, 9.231], [5.252, 4.672, 9.936], [0.841, 4.221, 16.189], [2.808, 7.88, 13.546], [0.254, 1.728, 12.24], [5.224, 0.85, 7.248], [3.758, 9.966, 8.933], [5.709, 4.279, 13.304], [3.331, 4.288, 11.54], [0.204, 5.249, 5.439], [0.657, 6.54, 7.677], [2.662, 9.517, 10.038], [5.748, 2.313, 6.727], [8.808, 0.917, 10.794], [6.061, 4.267, 17.867], [3.579, 2.471, 19.744], [7.863, 2.534, 23.556], [5.779, 1.195, 17.633], [7.464, 5.74, 18.038], [4.755, 4.133, 19.433], [5.101, 7.72, 19.315], [2.581, 8.614, 15.772], [0.923, 9.49, 19.973], [2.613, 6.038, 23.549], [10.132, 7.913, 19.5], [10.305, 2.536, 23.499], [0.702, 0.652, 18.035], [7.865, 6.032, 23.551], [2.606, 9.537, 23.553], [10.259, 7.789, 21.542], [9.01, 7.785, 23.128], [5.905, 8.788, 15.506], [6.423, 9.533, 22.028], [0.724, 2.678, 19.758], [9.01, 0.782, 23.131], [1.004, 6.079, 19.935], [7.536, 4.28, 21.739], [3.743, 6.172, 16.886], [8.842, 9.332, 19.351], [3.757, 0.785, 23.129], [5.009, 0.784, 21.544], [7.538, 0.781, 21.742], [2.111, 2.154, 18.29], [5.01, 7.783, 21.542], [3.757, 7.786, 23.126], [3.759, 4.286, 23.13], [9.884, 0.5, 19.5], [5.765, 9.534, 19.833], [4.774, 4.127, 15.424], [1.173, 6.038, 22.022], [9.702, 8.77, 14.634], [6.277, 6.05, 19.818], [6.423, 6.032, 22.027], [7.537, 7.785, 21.74], [5.009, 4.284, 21.546], [10.26, 0.785, 21.543], [0.815, 7.813, 17.863], [10.306, 6.037, 23.496], [2.361, 6.494, 18.316], [2.814, 2.029, 11.708], [3.207, 0.464, 18.114], [2.287, 7.789, 21.734], [2.288, 0.788, 21.737], [3.33, 8.281, 18.535], [6.422, 2.531, 22.029], [7.218, 2.502, 17.598], [1.17, 9.538, 22.023], [8.491, 1.429, 18.572], [4.91, 0.862, 19.33], [10.301, 9.538, 23.498], [1.174, 2.537, 22.025], [2.612, 2.537, 23.554], [8.989, 6.255, 19.283], [6.506, 7.62, 17.549], [3.374, 3.789, 17.681], [6.15, 2.54, 19.884], [5.048, 9.533, 23.496], [9.01, 4.282, 23.126], [5.054, 2.533, 23.502], [5.056, 6.037, 23.502], [7.858, 9.534, 23.561], [2.288, 4.287, 21.739], [3.768, 5.942, 19.626], [10.191, 4.509, 19.388], [10.26, 4.283, 21.54], [1.81, 9.514, 17.347], [0.814, 4.973, 17.681], [4.718, 3.866, 14.094], [1.099, 2.685, 16.575], [7.58, 1.64, 14.478], [0.074, 8.142, 11.263], [8.259, 4.961, 13.91], [8.184, 8.353, 15.906], [3.279, 3.162, 12.284], [3.68, 3.139, 13.584], [9.803, 1.28, 15.988], [2.033, 7.969, 14.709], [8.787, 5.002, 15.161], [7.798, 2.364, 15.63], [0.263, 9.813, 15.919], [8.602, 3.983, 18.361], [6.888, 8.269, 16.319], [8.131, 5.573, 16.188], [0.745, 7.524, 14.629]]}, "structure_after_r2SCAN": {"cell_angstrom": [10.5, 10.5, 29.0], "elements": "Si Si O O O O Si Si O Si Si Si O O Si O O O O O Si Si Si O Si Si O O Si Si O Si O O O O O Si Si O O O O O O O O O O O Si O Si O O O Si O O O Si O O O O O O O O Si Si O O O O O Hf Hf Hf O O O Hf O O O O O Hf O Hf O Hf O O O O Hf O O Hf O Hf Hf Hf O O Hf Hf O Hf O O O O O Hf O O O O O Hf Hf Hf O Hf O Hf O O O O O O Hf O O O O O Hf O Hf O B O B Ag O O B O Ag B B O O O B O O", "tags": "111011101000100000101010100111110001000011100110010010100101111001100101112111111212122221212121122212221112112222121112212121122211112222221121111111111111111111", "positions_angstrom": [[1.585, 0.975, 11.825], [7.907, 1.206, 9.417], [2.418, 5.834, 9.786], [2.651, 1.291, 7.435], [6.539, 0.778, 14.347], [8.93, 7.69, 12.719], [5.914, 9.827, 14.052], [8.625, 1.405, 6.325], [4.416, 10.033, 13.521], [2.862, 2.906, 7.365], [1.826, 6.92, 8.718], [10.411, 3.842, 6.276], [2.048, 4.832, 15.27], [6.499, 3.457, 7.599], [7.624, 4.631, 7.643], [4.256, 3.054, 6.444], [7.015, 5.874, 6.819], [8.949, 10.359, 5.903], [6.747, 9.136, 12.844], [7.37, 8.236, 5.777], [9.249, 1.113, 12.311], [3.783, 0.12, 7.472], [3.57, 4.647, 9.981], [3.461, 9.398, 6.441], [7.464, 7.898, 12.08], [7.291, 8.768, 8.983], [8.755, 1.414, 7.969], [6.523, 6.603, 12.359], [6.898, 5.096, 12.802], [6.762, 4.06, 10.104], [8.25, 2.013, 13.223], [3.171, 9.287, 12.859], [2.096, 7.242, 5.572], [6.136, 8.044, 8.093], [7.091, 1.838, 5.839], [1.92, 10.339, 12.933], [9.135, 4.276, 7.188], [0.604, 6.722, 6.059], [6.324, 7.329, 6.63], [3.176, 3.6, 8.824], [9.901, 4.598, 15.161], [9.445, 10.224, 13.08], [6.914, 2.446, 9.797], [7.843, 4.937, 9.206], [9.776, 2.42, 5.694], [7.524, 8.113, 10.444], [1.549, 8.324, 9.508], [1.421, 3.504, 6.859], [3.222, 7.095, 7.895], [7.414, 4.257, 11.54], [3.409, 7.758, 6.417], [8.639, 8.682, 8.024], [3.419, 4.838, 16.159], [4.869, 7.239, 5.908], [3.443, 9.001, 11.273], [10.0, 7.893, 5.794], [8.78, 8.806, 6.376], [1.55, 0.173, 10.391], [7.026, 10.352, 9.231], [5.232, 4.69, 9.917], [0.703, 4.354, 16.032], [2.715, 7.889, 13.499], [0.245, 1.779, 12.185], [5.224, 0.85, 7.248], [3.758, 9.966, 8.933], [5.564, 4.296, 13.182], [3.286, 4.256, 11.513], [0.204, 5.249, 5.439], [0.657, 6.54, 7.677], [2.62, 9.521, 9.998], [5.748, 2.313, 6.727], [8.829, 0.976, 10.73], [5.885, 4.45, 17.72], [3.406, 2.641, 19.595], [7.668, 2.714, 23.396], [5.613, 1.354, 17.473], [7.298, 5.897, 17.929], [4.574, 4.305, 19.278], [4.928, 7.893, 19.174], [2.47, 8.714, 15.689], [0.754, 9.658, 19.813], [2.418, 6.219, 23.39], [9.953, 8.091, 19.34], [10.109, 2.717, 23.339], [0.551, 0.802, 17.892], [7.67, 6.213, 23.391], [2.411, 9.718, 23.394], [10.063, 7.97, 21.382], [8.814, 7.966, 22.969], [5.826, 8.949, 15.42], [6.227, 9.714, 21.869], [0.546, 2.85, 19.601], [8.815, 0.963, 22.971], [0.836, 6.255, 19.769], [7.34, 4.461, 21.58], [3.555, 6.325, 16.704], [8.676, 9.515, 19.181], [3.561, 0.966, 22.969], [4.813, 0.964, 21.384], [7.342, 0.962, 21.583], [1.94, 2.315, 18.147], [4.814, 7.964, 21.382], [3.561, 7.967, 22.966], [3.564, 4.466, 22.971], [9.716, 0.675, 19.338], [5.585, 9.71, 19.681], [4.649, 4.251, 15.317], [0.978, 6.219, 21.863], [9.605, 8.869, 14.577], [6.097, 6.222, 19.681], [6.228, 6.213, 21.868], [7.341, 7.966, 21.581], [4.813, 4.465, 21.386], [10.065, 0.966, 21.383], [0.647, 7.991, 17.716], [10.11, 6.218, 23.336], [2.183, 6.662, 18.153], [2.804, 1.99, 11.624], [3.059, 0.638, 17.97], [2.091, 7.97, 21.575], [2.092, 0.969, 21.578], [3.165, 8.445, 18.393], [6.226, 2.712, 21.869], [7.032, 2.668, 17.465], [0.975, 9.719, 21.864], [8.361, 1.596, 18.355], [4.74, 1.031, 19.168], [10.105, 9.719, 23.339], [0.978, 2.718, 21.866], [2.416, 2.718, 23.395], [8.826, 6.422, 19.151], [6.374, 7.786, 17.45], [3.203, 3.955, 17.536], [5.984, 2.713, 19.711], [4.852, 9.714, 23.337], [8.814, 4.463, 22.967], [4.858, 2.714, 23.343], [4.86, 6.218, 23.342], [7.663, 9.715, 23.402], [2.092, 4.468, 21.58], [3.597, 6.112, 19.453], [10.028, 4.68, 19.23], [10.064, 4.464, 21.381], [1.693, 9.678, 17.23], [0.659, 5.13, 17.51], [4.599, 3.892, 14.013], [0.926, 2.819, 16.432], [7.487, 1.76, 14.356], [0.038, 8.107, 11.323], [8.054, 5.045, 13.872], [8.1, 8.548, 15.887], [3.236, 3.116, 12.236], [3.604, 3.083, 13.544], [9.614, 1.372, 15.85], [1.926, 8.034, 14.651], [8.646, 5.146, 15.08], [7.639, 2.515, 15.497], [0.211, 9.996, 15.734], [8.415, 4.145, 18.261], [6.794, 8.445, 16.254], [8.043, 5.773, 16.105], [0.631, 7.608, 14.576]]}, "run_times": ["melt and quench of 2 cells with the learned potential PET-MAD, 64 runs (162 atoms): 2,825 to 5,617 s each on 4 vCPUs (AMD EPYC, Intel Xeon).", "r²SCAN relaxation, 127 runs (162 atoms): 125 to 1,172 s each on 16 vCPUs (AMD EPYC, Intel Xeon).", "HSE06 single point, 4 runs (162 atoms): 470 to 717 s each on 16 vCPUs (AMD EPYC, Intel Xeon)."]}